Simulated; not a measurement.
{"formula": "La2H2TeSe", "space_group": "P-3m1", "property": "relaxed structure and formation energy", "method": {"name": "r²SCAN", "program": "dft", "known_error": "On compounds other than oxides and halides in our tests, it missed measured formation enthalpies by 0.06 eV per atom and volumes by 1.6% on average. Its competing phases and elements may have used any of our builds. Put on one zero, their energies agreed within 0.13 meV per atom in nine of ten, but about one magnetic run in fifty ended in another state."}, "notes": ["A learned potential took the relaxation's first steps, and DFT finished it. No distortion of lower symmetry was looked for, except any that an order of spins or orbitals brings, so the crystal may be unstable against one.", "The values with spin–orbit coupling rest on a further run, with no atom moved. All the others leave it out.", "The hull is built from a list of measured and predicted phases of these elements, in the same method. Most of those were relaxed by a learned potential and then loosely by DFT, which in a few left the potential's cell as it was.", "The formation energy leaves out zero-point energy, which matters with so much hydrogen.", "Our list of phases has no other structure of this formula, so none was compared.", "The gap in r²SCAN is typically 20 to 30% too narrow, by our tests.", "With spin–orbit coupling a gap in r²SCAN is usually too narrow, so it needn't be nearer the real one than the gap without."], "structure": {"cell": {"a": 4.187, "c": 8.454}, "sites": [["La", "2d", "1/3", "2/3", 0.2646], ["H", "2d", "1/3", "2/3", 0.739], ["Te", "1a", 0, 0, 0], ["Se", "1b", 0, 0, 0.5]], "relaxed_in": "r²SCAN", "before_relaxation": {"source": "a calculated one from the Alexandria database", "space_group": "P-3m1", "cell": {"a": 4.177, "c": 8.411}, "sites": [["La", "2d", "1/3", "2/3", 0.2645], ["H", "2d", "1/3", "2/3", 0.7406], ["Te", "1a", 0, 0, 0], ["Se", "1b", 0, 0, 0.5]]}}, "values": {"formation_energy_eV_per_atom": -1.613, "energy_above_hull_meV_per_atom": 10, "cohesive_energy_eV_per_atom": 4.5, "band_gap_eV": 2.22, "gap_is_direct": true, "least_direct_gap_eV": 2.22, "density_g_per_cm3": 6.29, "volume_Å3_per_atom": 21.4, "magnetic_order": "none", "formation_energy_with_spin_orbit_eV_per_atom": -1.612, "band_gap_with_spin_orbit_eV": 2.02, "least_direct_gap_with_spin_orbit_eV": 2.02, "dimensions_of_bonding": 3, "is_polar": false, "nearest_neighbours_Å": {"La–H": 2.42, "La–Se": 3.13, "H–Te": 3.27}, "neighbours": {"La": "3 H at 2.42 Å, 3 Se at 3.13 Å and 3 Te at 3.29 Å", "H": "3 La at 2.42 Å", "Te": "6 H at 3.27 Å and 6 La at 3.29 Å", "Se": "6 La at 3.13 Å"}, "lowest_mixture_of_other_formulas": [{"formula": "LaHSe", "space_group": "P6_3/mmc", "share_of_atoms": 0.5, "formation_energy_eV_per_atom": -1.759, "structure_is_by_analogy": true}, {"formula": "LaHTe", "space_group": "P-6m2", "share_of_atoms": 0.5, "formation_energy_eV_per_atom": -1.489, "structure_is_from": "OQMD"}], "energy_above_that_mixture_meV_per_atom": 10}, "notes_on_the_results": {"notes": ["Through its 3 H, 3 Te and 3 Se, La shares faces with 6 La, edges with 6 La, and corners with 6 La.", "The formation energy is relative to double hcp La, H₂ molecules, trigonal Te and trigonal Se.", "No moments survive from a start with parallel spins.", "The band gap is direct, at Γ."]}, "run_times": {"relaxation_and_ground_state": ["The learned potential PET-MAD, first guess at the structure, which DFT may not use (6 atoms): 9 s on 4 vCPUs (AMD EPYC).", "r²SCAN single point, 3 runs (6 atoms): from 7 s (72 k-points, spin-polarised) to 8 s (375 k-points) on 4 vCPUs (Intel Xeon), summing to 22 s.", "r²SCAN relaxation (6 atoms, 72 k-points, 5 steps): 9 s on 4 vCPUs (Intel Xeon).", "r²SCAN single point with band energies, 2 runs (6 atoms, 72 k-points): 4 s (bands at 7 k-points) and 8 s (bands at 68 k-points) on 4 vCPUs (Intel Xeon).", "r²SCAN+SOC single point with band energies (6 atoms, 75 k-points, bands at 9 k-points): 10 s on 4 vCPUs (Intel Xeon).", "r²SCAN+SOC single point with band energies (6 atoms, 75 k-points, with a search for the band edges over many further k-points): 6 s on 16 vCPUs (Intel Xeon).", "Together these used 5.7 vCPU-minutes."]}}